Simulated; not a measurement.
{"material": "MoNi₄ on SiGe(001)", "family": "metallic compounds on silicon and germanium", "design": {"semiconductor": "SiGe", "face": "(001)", "contact": "MoNi4"}, "name": "MoNi₄ on SiGe(001)", "semiconductor": "SiGe", "semiconductor_face": "(001)", "contact": "MoNi4", "contact_structure": "relaxed from COD 1523776", "contact_space_group": "I4/m", "spin": "none, so any magnetic order is left out", "terminating_element": null, "segregated_element": null, "method": "Periodic cells of alternating semiconductor and contact, each with two interfaces and its own orientation of the contact, which takes the strain. The learned potential PET-MAD chose each cell's endings and arrangement. Our DFT code then relaxed all but the semiconductor's middle in r²SCAN (PAW, 480 eV). A barrier joins r²SCAN's Fermi level to the bulk's HSE06 band edges through the electrostatic potential in that middle, with spin–orbit coupling in the valence edge. It and the interface energy are means of the cell's two interfaces. The interface energy is against the bulk semiconductor and the strained contact, whose strain energy is the learned potential's, at the chemical potentials given, which are in the middle of any range that is left free, and against the pure element for any added atoms. That with no reservoir has each cell at the potentials that favour it least, of those that the two crystals allow. A relaxation has settled once its forces are under 0.12 eV/Å and the next step promises under 0.03 eV, or once they are under 0.35 eV/Å and two steps have gained under 0.03 eV.", "check_against_measurements": {"summary": "This method failed its comparison with measurements on such contacts. Against published barriers of 12 compound contacts on Si and Ge, half of them sputtered nitrides and most with one reading, it was 0.30 eV off (root mean square). The difference between two contacts was 0.36 eV off, which is worse than the 0.26 eV of predicting none, and had the right sign in only 7 of 18 pairs that differ by 0.2 eV or more. Three of the nitrides, including the worst miss, had an amorphous layer at the interface, which the calculation lacks, but it fails without them too. SiGe and interface energies are unchecked. So these values are this method's, and aren't known to be a real contact's.", "properties": {}}, "notes": ["every interface is clean and at 0 K; the search lets the outer 3 to 4 Å of each crystal mix, which for a reactive metal can take up most or all of the contact, as that may be only 11 Å thick", "the search is short and can miss the lowest arrangement, and the barriers have no image lowering or band bending", "the k-mesh is shifted to leave out the zone's centre, so states at a band's very edge aren't sampled; a negative barrier means that the Fermi level lies in the band, and its size is rough", "VASP supplied the band edges' small steps from the k-mesh to the true extrema, and the spin–orbit shift", "SiGe is an ordered crystal, which stands for the alloy with equal parts"], "caution": "Some of these results are doubtful; see the notes after them.", "electron_barrier_eV": 0.67, "hole_barrier_eV": 0.37, "hse06_band_gap_eV": 1.03, "interface_energy_J_per_m2": -0.31, "interface_energy_with_no_reservoir_J_per_m2": -0.25, "values_are": "means over the cells", "cells_without_a_result": 0, "barrier_standard_error_eV": 0.08, "barrier_standard_error_is": "from the 0.14 eV by which such a contact's cells usually scatter", "chemical_potentials_against_the_elements_eV": {"Si": 0.01, "Ge": 0.01, "Mo": -0.12, "Ni": -0.02}, "cells": [{"contact_face": "(100)", "contact_strains_percent": [4.9, -2.2], "area_angstrom2": 61.5, "formula": "Ge36Mo12Ni60Si41", "electron_barrier_eV": 0.7, "hole_barrier_eV": 0.33, "interface_energy_J_per_m2": -0.42, "depth_of_the_deepest_atom_whose_bonding_differs_from_the_bulks_angstrom": 4.2, "k_mesh": [6, 2, 1], "largest_force_eV_per_angstrom": 0.111, "relaxation_settled": true, "thickest_mixed_layer_angstrom": 2.9, "contact_atoms": 72, "contact_atoms_over_3.6_angstrom_from_the_semiconductors": 27, "structure_from_the_learned_potential": {"lattice_angstrom": [[3.921, 3.921, 0.0], [-7.841, 7.841, 0.0], [0.281, 2.79, 37.837]], "species": ["Ni", "Ni", "Ni", "Mo", "Mo", "Mo", "Ni", "Ni", "Ni", "Si", "Si", "Ni", "Si", "Si", "Si", "Ni", "Ge", "Ni", "Ni", "Ni", "Ni", "Ge", "Ni", "Ge", "Ni", "Ge", "Si", "Si", "Si", "Si", "Ge", "Ge", "Ge", "Ge", "Si", "Si", "Si", "Si", "Ge", "Ge", "Ge", "Ge", "Si", "Si", "Si", "Si", "Ge", "Ge", "Ge", "Ge", "Si", "Si", "Si", "Si", "Ge", "Ge", "Ge", "Ge", "Si", "Si", "Si", "Si", "Ge", "Ge", "Ge", "Ge", "Si", "Si", "Si", "Si", "Ge", "Ge", "Ge", "Ge", "Si", "Si", "Si", "Si", "Ge", "Ge", "Ge", "Ge", "Si", "Si", "Si", "Si", "Ni", "Ge", "Ge", "Ni", "Ni", "Ni", "Ni", "Ge", "Ge", "Si", "Si", "Si", "Si", "Ni", "Ni", "Ni", "Ni", "Ni", "Ni", "Ni", "Ni", "Mo", "Mo", "Mo", "Ni", "Ni", "Ni", "Ni", "Ni", "Ni", "Ni", "Ni", "Ni", "Ni", "Ni", "Ni", "Mo", "Mo", "Mo", "Ni", "Ni", "Ni", "Ni", "Ni", "Ni", "Ni", "Ni", "Ni", "Ni", "Ni", "Ni", "Mo", "Mo", "Mo", "Ni", "Ni", "Ni", "Ni", "Ni", "Ni", "Ni", "Ni", "Ni"], "cartesian_positions_angstrom": [[0.979, 3.096, -14.391], [-4.236, 8.365, -14.354], [-1.602, 5.732, -14.317], [-4.357, 10.888, -13.949], [0.894, 5.618, -13.892], [-1.7, 8.271, -13.829], [-3.145, 4.183, -13.204], [-5.776, 6.856, -13.161], [-0.578, 1.564, -13.124], [-3.413, 6.519, -12.908], [-0.852, 3.849, -12.783], [-5.85, 9.329, -12.494], [-3.381, 9.264, -12.294], [1.697, 3.869, -12.245], [-0.626, 6.707, -12.077], [-4.709, 5.322, -11.387], [-7.578, 7.971, -11.38], [-2.289, 2.452, -11.28], [-2.114, 5.188, -11.239], [0.263, 2.598, -10.874], [-2.548, 7.611, -10.952], [-4.97, 7.578, -10.853], [-4.368, 9.782, -10.353], [0.008, 4.968, -10.117], [2.114, 4.075, -9.988], [-3.607, 3.935, -9.842], [-2.286, 9.698, -9.402], [-1.119, 2.12, -9.103], [-1.923, 5.876, -9.031], [1.53, 2.016, -8.967], [-5.954, 7.753, -7.769], [-1.997, 7.912, -7.694], [-1.912, 3.899, -7.567], [2.029, 3.961, -7.579], [3.967, 3.897, -6.234], [0.058, 3.961, -6.218], [-3.937, 3.906, -6.255], [-3.986, 7.839, -6.312], [0.0, 1.96, -4.852], [0.0, 5.881, -4.852], [-3.921, 5.881, -4.852], [-3.921, 9.802, -4.852], [-1.96, 9.802, -3.465], [1.96, 1.96, -3.465], [-1.96, 1.96, -3.465], [-1.96, 5.881, -3.465], [-5.881, 7.841, -2.079], [1.96, 3.921, -2.079], [-1.96, 3.921, -2.079], [-1.96, 7.841, -2.079], [-3.921, 3.921, -0.693], [-3.921, 7.841, -0.693], [3.921, 3.921, -0.693], [0.0, 3.921, -0.693], [-3.921, 5.881, 0.693], [-3.921, 9.802, 0.693], [0.0, 1.96, 0.693], [0.0, 5.881, 0.693], [-1.96, 1.96, 2.079], [-1.96, 5.881, 2.079], [-5.881, 5.881, 2.079], [1.96, 1.96, 2.079], [-1.96, 3.921, 3.465], [-1.96, 7.841, 3.465], [-5.881, 7.841, 3.465], [1.96, 3.921, 3.465], [3.921, 3.921, 4.852], [0.0, 3.921, 4.852], [0.0, 7.841, 4.852], [-3.921, 7.841, 4.852], [-0.012, 1.952, 6.292], [0.006, 5.867, 6.225], [-3.902, 5.888, 6.247], [-3.936, 9.811, 6.218], [-5.901, 5.968, 7.584], [-1.918, 5.85, 7.635], [-5.852, 9.812, 7.669], [1.904, 5.802, 7.695], [-1.936, 7.905, 8.859], [-1.953, 3.849, 9.018], [-5.876, 7.873, 9.062], [1.971, 3.869, 9.155], [-3.823, 7.763, 10.345], [-4.002, 4.189, 10.418], [0.077, 3.02, 10.514], [0.033, 0.415, 10.543], [-1.757, 4.083, 11.34], [-3.797, 9.838, 11.576], [-1.002, 6.221, 11.595], [-3.556, 6.022, 11.753], [2.038, 3.54, 11.77], [-1.658, 8.371, 12.267], [-0.008, 1.793, 12.437], [-5.528, 6.92, 12.815], [-0.024, 4.261, 13.11], [-2.977, 4.323, 13.241], [-5.544, 9.613, 13.369], [-2.851, 7.033, 13.669], [2.544, 4.464, 13.892], [-3.154, 9.463, 13.909], [-0.467, 6.714, 13.919], [-1.725, 2.842, 14.354], [-6.966, 8.065, 14.401], [-4.522, 5.423, 14.431], [0.718, 2.677, 14.9], [-4.582, 7.869, 15.067], [-2.025, 5.298, 15.123], [0.53, 5.15, 15.588], [-4.679, 10.403, 15.674], [-2.056, 7.834, 15.816], [-3.492, 3.701, 16.125], [-6.147, 6.386, 16.165], [-0.86, 1.163, 16.148], [-1.018, 3.592, 16.693], [-3.686, 6.203, 16.733], [-6.273, 8.842, 16.722], [1.43, 3.465, 17.247], [-1.138, 6.062, 17.307], [-3.808, 8.716, 17.327], [1.326, 5.94, 17.82], [-1.283, 8.585, 17.939], [-3.92, 11.202, 17.873], [-2.72, 4.501, 18.396], [-5.367, 7.146, 18.427], [-0.119, 1.913, 18.426], [-0.241, 4.384, 18.959], [-2.857, 7.001, 18.958], [-5.487, 9.634, 18.977], [-0.375, 6.858, 19.517], [-3.008, 9.49, 19.54], [2.212, 4.25, 19.494], [-1.822, 2.82, 20.093], [-4.42, 5.443, 20.126], [-7.05, 8.052, 20.118], [-1.967, 5.289, 20.64], [-4.581, 7.901, 20.644], [0.651, 2.678, 20.678], [-2.08, 7.777, 21.18], [-4.713, 10.402, 21.192], [0.525, 5.158, 21.175], [-3.528, 3.72, 21.761], [-6.136, 6.349, 21.791], [-0.924, 1.108, 21.737], [-3.655, 6.217, 22.339], [-6.255, 8.835, 22.352], [-1.04, 3.619, 22.33], [-1.177, 6.073, 22.897], [-3.788, 8.687, 22.855], [1.459, 3.485, 22.955]]}, "structure_relaxed_in_r2scan": {"lattice_angstrom": [[3.921, 3.921, 0.0], [-7.841, 7.841, 0.0], [0.284, 2.834, 37.834]], "species": ["Ni", "Ni", "Ni", "Mo", "Mo", "Mo", "Ni", "Ni", "Ni", "Si", "Si", "Ni", "Si", "Si", "Si", "Ni", "Ge", "Ni", "Ni", "Ni", "Ni", "Ge", "Ni", "Ge", "Ni", "Ge", "Si", "Si", "Si", "Si", "Ge", "Ge", "Ge", "Ge", "Si", "Si", "Si", "Si", "Ge", "Ge", "Ge", "Ge", "Si", "Si", "Si", "Si", "Ge", "Ge", "Ge", "Ge", "Si", "Si", "Si", "Si", "Ge", "Ge", "Ge", "Ge", "Si", "Si", "Si", "Si", "Ge", "Ge", "Ge", "Ge", "Si", "Si", "Si", "Si", "Ge", "Ge", "Ge", "Ge", "Si", "Si", "Si", "Si", "Ge", "Ge", "Ge", "Ge", "Si", "Si", "Si", "Si", "Ni", "Ge", "Ge", "Ni", "Ni", "Ni", "Ni", "Ge", "Ge", "Si", "Si", "Si", "Si", "Ni", "Ni", "Ni", "Ni", "Ni", "Ni", "Ni", "Ni", "Mo", "Mo", "Mo", "Ni", "Ni", "Ni", "Ni", "Ni", "Ni", "Ni", "Ni", "Ni", "Ni", "Ni", "Ni", "Mo", "Mo", "Mo", "Ni", "Ni", "Ni", "Ni", "Ni", "Ni", "Ni", "Ni", "Ni", "Ni", "Ni", "Ni", "Mo", "Mo", "Mo", "Ni", "Ni", "Ni", "Ni", "Ni", "Ni", "Ni", "Ni", "Ni"], "cartesian_positions_angstrom": [[0.982, 3.07, -14.404], [-4.21, 8.327, -14.383], [-1.602, 5.698, -14.312], [-4.364, 10.829, -13.962], [0.885, 5.557, -13.892], [-1.729, 8.234, -13.803], [-3.148, 4.14, -13.217], [-5.764, 6.846, -13.167], [-0.569, 1.513, -13.135], [-3.437, 6.446, -12.905], [-0.872, 3.789, -12.787], [-5.839, 9.316, -12.496], [-3.378, 9.255, -12.292], [1.7, 3.832, -12.253], [-0.643, 6.651, -12.116], [-4.721, 5.268, -11.341], [-7.566, 7.933, -11.413], [-2.275, 2.415, -11.332], [-2.14, 5.127, -11.223], [0.269, 2.57, -10.863], [-2.574, 7.551, -10.998], [-4.992, 7.546, -10.852], [-4.385, 9.761, -10.364], [0.01, 4.914, -10.197], [2.148, 4.08, -10.005], [-3.606, 3.79, -9.824], [-2.323, 9.715, -9.357], [-1.08, 2.102, -9.078], [-1.824, 6.017, -9.09], [1.549, 2.032, -8.93], [-5.948, 7.764, -7.74], [-1.987, 7.952, -7.638], [-1.915, 3.949, -7.622], [2.03, 3.985, -7.569], [3.965, 3.9, -6.216], [0.041, 3.969, -6.222], [-3.916, 3.918, -6.241], [-3.98, 7.841, -6.289], [0.0, 1.96, -4.852], [0.0, 5.881, -4.852], [-3.921, 5.881, -4.852], [-3.921, 9.802, -4.852], [-1.96, 9.802, -3.465], [1.96, 1.96, -3.465], [-1.96, 1.96, -3.465], [-1.96, 5.881, -3.465], [-5.881, 7.841, -2.079], [1.96, 3.921, -2.079], [-1.96, 3.921, -2.079], [-1.96, 7.841, -2.079], [-3.921, 3.921, -0.693], [-3.921, 7.841, -0.693], [3.921, 3.921, -0.693], [0.0, 3.921, -0.693], [-3.921, 5.881, 0.693], [-3.921, 9.802, 0.693], [0.0, 1.96, 0.693], [0.0, 5.881, 0.693], [-1.96, 1.96, 2.079], [-1.96, 5.881, 2.079], [-5.881, 5.881, 2.079], [1.96, 1.96, 2.079], [-1.96, 3.921, 3.465], [-1.96, 7.841, 3.465], [-5.881, 7.841, 3.465], [1.96, 3.921, 3.465], [3.921, 3.921, 4.852], [0.0, 3.921, 4.852], [0.0, 7.841, 4.852], [-3.921, 7.841, 4.852], [-0.01, 1.952, 6.29], [0.014, 5.869, 6.223], [-3.916, 5.887, 6.243], [-3.947, 9.81, 6.209], [-5.922, 5.952, 7.575], [-1.923, 5.86, 7.607], [-5.853, 9.806, 7.661], [1.914, 5.8, 7.695], [-1.95, 7.889, 8.858], [-1.95, 3.865, 9.001], [-5.9, 7.866, 9.044], [1.965, 3.858, 9.165], [-3.856, 7.749, 10.324], [-4.013, 4.21, 10.393], [0.078, 3.046, 10.543], [0.031, 0.362, 10.566], [-1.767, 4.114, 11.31], [-3.775, 9.801, 11.562], [-0.97, 6.23, 11.597], [-3.548, 6.018, 11.741], [2.037, 3.51, 11.805], [-1.621, 8.371, 12.271], [-0.011, 1.747, 12.426], [-5.54, 6.943, 12.767], [-0.086, 4.227, 13.122], [-2.947, 4.332, 13.236], [-5.507, 9.552, 13.349], [-2.853, 7.036, 13.639], [2.528, 4.447, 13.913], [-3.112, 9.46, 13.925], [-0.462, 6.75, 13.929], [-1.73, 2.834, 14.372], [-6.964, 8.059, 14.415], [-4.504, 5.452, 14.391], [0.785, 2.705, 14.862], [-4.564, 7.879, 15.06], [-2.02, 5.314, 15.115], [0.511, 5.18, 15.583], [-4.646, 10.4, 15.675], [-2.049, 7.837, 15.801], [-3.49, 3.725, 16.133], [-6.123, 6.382, 16.161], [-0.862, 1.164, 16.138], [-1.006, 3.606, 16.695], [-3.668, 6.216, 16.735], [-6.26, 8.852, 16.713], [1.434, 3.475, 17.208], [-1.134, 6.08, 17.299], [-3.79, 8.724, 17.313], [1.338, 5.953, 17.798], [-1.272, 8.595, 17.917], [-3.911, 11.22, 17.855], [-2.72, 4.505, 18.41], [-5.36, 7.15, 18.428], [-0.111, 1.918, 18.417], [-0.251, 4.381, 18.951], [-2.863, 6.997, 18.964], [-5.487, 9.628, 18.961], [-0.372, 6.86, 19.528], [-3.002, 9.493, 19.548], [2.21, 4.248, 19.488], [-1.822, 2.816, 20.078], [-4.426, 5.44, 20.115], [-7.047, 8.053, 20.104], [-1.962, 5.293, 20.643], [-4.574, 7.91, 20.638], [0.65, 2.679, 20.676], [-2.085, 7.777, 21.177], [-4.718, 10.404, 21.166], [0.532, 5.147, 21.156], [-3.55, 3.71, 21.767], [-6.14, 6.335, 21.799], [-0.936, 1.092, 21.735], [-3.662, 6.212, 22.355], [-6.246, 8.828, 22.356], [-1.041, 3.621, 22.341], [-1.177, 6.062, 22.903], [-3.806, 8.675, 22.859], [1.46, 3.481, 22.963]]}}, {"contact_face": "(001)", "contact_strains_percent": [-2.2, -2.2], "area_angstrom2": 61.5, "formula": "Ge32Mo12Ni60Si37", "electron_barrier_eV": 0.56, "hole_barrier_eV": 0.47, "interface_energy_J_per_m2": -0.14, "rough_electron_barriers_at_the_semiconductors_upper_and_lower_faces_from_the_field_in_its_middle_eV": [0.4, 0.72], "depth_of_the_deepest_atom_whose_bonding_differs_from_the_bulks_angstrom": 4.1, "k_mesh": [4, 4, 1], "largest_force_eV_per_angstrom": 0.042, "relaxation_settled": true, "thickest_mixed_layer_angstrom": 3.2, "contact_atoms": 72, "contact_atoms_over_3.6_angstrom_from_the_semiconductors": 29, "structure_from_the_learned_potential": {"lattice_angstrom": [[7.841, 0.0, 0.0], [0.0, 7.841, 0.0], [1.68, -2.388, 35.044]], "species": ["Si", "Mo", "Ni", "Ni", "Ni", "Ni", "Ni", "Ni", "Ni", "Ni", "Si", "Si", "Si", "Si", "Ni", "Ni", "Ni", "Ge", "Ni", "Ni", "Ni", "Ge", "Ge", "Si", "Si", "Ge", "Si", "Ge", "Ge", "Ge", "Ge", "Si", "Si", "Si", "Si", "Ge", "Ge", "Ge", "Ge", "Si", "Si", "Si", "Si", "Ge", "Ge", "Ge", "Ge", "Si", "Si", "Si", "Si", "Ge", "Ge", "Ge", "Ge", "Si", "Si", "Si", "Si", "Ge", "Ge", "Ge", "Ge", "Si", "Si", "Si", "Si", "Ge", "Ge", "Ge", "Ge", "Si", "Si", "Si", "Si", "Ge", "Ge", "Ge", "Mo", "Ge", "Ni", "Ni", "Ni", "Ni", "Ni", "Si", "Ni", "Si", "Si", "Si", "Si", "Mo", "Ni", "Ni", "Ni", "Ni", "Mo", "Ni", "Ni", "Ni", "Ni", "Mo", "Mo", "Ni", "Ni", "Ni", "Ni", "Ni", "Ni", "Ni", "Ni", "Mo", "Mo", "Ni", "Ni", "Ni", "Ni", "Ni", "Ni", "Ni", "Ni", "Mo", "Mo", "Ni", "Ni", "Ni", "Ni", "Ni", "Ni", "Ni", "Ni", "Mo", "Mo", "Ni", "Ni", "Ni", "Ni", "Ni", "Ni", "Ni", "Ni"], "cartesian_positions_angstrom": [[1.35, 4.073, -13.306], [5.237, 0.246, -13.237], [3.611, 4.944, -13.149], [5.988, 5.743, -13.133], [7.58, 1.07, -13.122], [2.179, 1.904, -13.136], [4.475, 2.566, -13.132], [2.941, 7.303, -13.08], [6.948, 3.436, -13.028], [0.536, 6.361, -12.927], [1.349, 0.395, -11.743], [5.169, 4.038, -11.66], [2.289, 5.808, -11.494], [6.758, 7.345, -11.427], [0.702, 2.628, -11.259], [2.915, 3.593, -11.238], [6.093, 1.868, -11.222], [3.889, 1.002, -11.083], [4.507, 6.232, -11.015], [6.903, 5.169, -10.91], [0.746, 6.813, -10.093], [0.92, 4.434, -9.822], [7.812, 1.176, -9.595], [2.371, 2.18, -9.418], [5.747, 5.888, -9.09], [3.018, 6.019, -9.023], [5.611, 1.926, -8.988], [1.964, 0.154, -7.839], [5.88, 3.923, -7.659], [5.806, 7.802, -7.586], [2.06, 3.879, -7.621], [3.994, 3.922, -6.202], [3.849, 0.006, -6.236], [0.021, 3.922, -6.265], [0.014, -0.001, -6.301], [3.921, 5.881, -4.852], [3.921, 1.96, -4.852], [0.0, 5.881, -4.852], [0.0, 1.96, -4.852], [5.881, 1.96, -3.465], [5.881, 5.881, -3.465], [1.96, 1.96, -3.465], [1.96, 5.881, -3.465], [5.881, 3.921, -2.079], [5.881, 0.0, -2.079], [1.96, 3.921, -2.079], [1.96, 0.0, -2.079], [0.0, 0.0, -0.693], [0.0, 3.921, -0.693], [3.921, 0.0, -0.693], [3.921, 3.921, -0.693], [0.0, 1.96, 0.693], [0.0, 5.881, 0.693], [3.921, 1.96, 0.693], [3.921, 5.881, 0.693], [1.96, 5.881, 2.079], [1.96, 1.96, 2.079], [5.881, 5.881, 2.079], [5.881, 1.96, 2.079], [1.96, 0.0, 3.465], [1.96, 3.921, 3.465], [5.881, 0.0, 3.465], [5.881, 3.921, 3.465], [3.921, 3.921, 4.852], [3.921, 0.0, 4.852], [7.841, 3.921, 4.852], [7.841, 0.0, 4.852], [3.875, 5.87, 6.237], [3.979, 1.958, 6.315], [7.761, 5.898, 6.167], [7.922, 1.94, 6.25], [1.84, 5.926, 7.519], [5.85, 5.88, 7.588], [6.006, 1.92, 7.713], [1.985, 2.139, 7.751], [6.043, 3.978, 9.012], [2.037, 7.692, 9.1], [1.376, 4.326, 9.194], [4.005, 1.483, 9.31], [5.785, 7.366, 9.441], [1.323, 2.064, 9.889], [6.651, 1.668, 9.925], [7.587, 3.796, 10.837], [4.947, 5.209, 10.854], [1.475, 6.247, 10.958], [0.3, 0.37, 10.981], [2.694, 4.023, 11.027], [3.743, 7.264, 11.063], [5.132, 2.871, 11.18], [7.011, 5.884, 11.467], [2.934, 1.813, 11.51], [6.916, 1.816, 12.819], [4.579, 0.955, 12.82], [2.18, 0.148, 12.823], [1.377, 2.617, 12.835], [6.133, 4.181, 12.888], [3.056, 5.63, 12.928], [0.704, 4.902, 12.905], [5.347, 6.554, 12.908], [7.741, 7.307, 12.992], [3.858, 3.338, 13.008], [2.998, 1.744, 14.7], [6.944, 5.704, 14.73], [1.464, 6.488, 14.703], [5.382, 2.561, 14.703], [2.214, 4.112, 14.714], [6.138, 0.234, 14.681], [4.61, 4.904, 14.738], [0.665, 1.015, 14.686], [3.814, 7.271, 14.702], [7.713, 3.356, 14.674], [3.019, 5.694, 16.511], [6.937, 1.779, 16.513], [1.441, 2.571, 16.499], [5.369, 6.495, 16.516], [2.215, 0.202, 16.503], [6.152, 4.123, 16.524], [4.584, 0.976, 16.502], [0.672, 4.9, 16.512], [3.813, 3.339, 16.499], [7.734, 7.277, 16.504], [3.015, 1.783, 18.303], [6.942, 5.695, 18.312], [1.444, 6.489, 18.322], [5.368, 2.565, 18.308], [2.221, 4.124, 18.322], [6.14, 0.206, 18.31], [4.58, 4.891, 18.317], [0.673, 0.984, 18.312], [3.799, 7.264, 18.316], [7.748, 3.347, 18.328], [3.012, 5.688, 20.127], [6.963, 1.771, 20.102], [1.455, 2.575, 20.153], [5.341, 6.491, 20.087], [2.215, 0.204, 20.102], [6.127, 4.103, 20.102], [4.599, 0.988, 20.092], [0.69, 4.895, 20.137], [3.792, 3.356, 20.128], [7.737, 7.291, 20.118]]}, "structure_relaxed_in_r2scan": {"lattice_angstrom": [[7.841, 0.0, 0.0], [0.0, 7.841, 0.0], [1.675, -2.33, 35.114]], "species": ["Si", "Mo", "Ni", "Ni", "Ni", "Ni", "Ni", "Ni", "Ni", "Ni", "Si", "Si", "Si", "Si", "Ni", "Ni", "Ni", "Ge", "Ni", "Ni", "Ni", "Ge", "Ge", "Si", "Si", "Ge", "Si", "Ge", "Ge", "Ge", "Ge", "Si", "Si", "Si", "Si", "Ge", "Ge", "Ge", "Ge", "Si", "Si", "Si", "Si", "Ge", "Ge", "Ge", "Ge", "Si", "Si", "Si", "Si", "Ge", "Ge", "Ge", "Ge", "Si", "Si", "Si", "Si", "Ge", "Ge", "Ge", "Ge", "Si", "Si", "Si", "Si", "Ge", "Ge", "Ge", "Ge", "Si", "Si", "Si", "Si", "Ge", "Ge", "Ge", "Mo", "Ge", "Ni", "Ni", "Ni", "Ni", "Ni", "Si", "Ni", "Si", "Si", "Si", "Si", "Mo", "Ni", "Ni", "Ni", "Ni", "Mo", "Ni", "Ni", "Ni", "Ni", "Mo", "Mo", "Ni", "Ni", "Ni", "Ni", "Ni", "Ni", "Ni", "Ni", "Mo", "Mo", "Ni", "Ni", "Ni", "Ni", "Ni", "Ni", "Ni", "Ni", "Mo", "Mo", "Ni", "Ni", "Ni", "Ni", "Ni", "Ni", "Ni", "Ni", "Mo", "Mo", "Ni", "Ni", "Ni", "Ni", "Ni", "Ni", "Ni", "Ni"], "cartesian_positions_angstrom": [[1.355, 4.012, -13.363], [5.221, 0.171, -13.278], [3.63, 4.904, -13.204], [6.003, 5.687, -13.145], [7.562, 0.982, -13.158], [2.156, 1.831, -13.21], [4.478, 2.511, -13.173], [2.93, 7.243, -13.116], [6.943, 3.377, -13.047], [0.546, 6.296, -12.946], [1.347, 0.332, -11.792], [5.134, 3.984, -11.693], [2.308, 5.734, -11.53], [6.743, 7.274, -11.459], [0.67, 2.518, -11.306], [2.864, 3.512, -11.347], [6.051, 1.779, -11.266], [3.802, 1.051, -11.182], [4.49, 6.207, -11.05], [6.779, 5.126, -10.833], [0.73, 6.71, -10.206], [0.878, 4.348, -9.944], [7.827, 1.066, -9.638], [2.397, 2.191, -9.442], [5.606, 5.874, -9.051], [2.929, 6.07, -9.035], [5.629, 1.92, -9.026], [2.01, 0.188, -7.769], [5.875, 3.904, -7.658], [5.824, 7.806, -7.6], [2.088, 3.959, -7.662], [3.988, 3.909, -6.2], [3.886, 0.02, -6.214], [0.037, 3.944, -6.28], [0.02, -0.007, -6.287], [3.921, 5.881, -4.852], [3.921, 1.96, -4.852], [0.0, 5.881, -4.852], [0.0, 1.96, -4.852], [5.881, 1.96, -3.465], [5.881, 5.881, -3.465], [1.96, 1.96, -3.465], [1.96, 5.881, -3.465], [5.881, 3.921, -2.079], [5.881, 0.0, -2.079], [1.96, 3.921, -2.079], [1.96, 0.0, -2.079], [0.0, 0.0, -0.693], [0.0, 3.921, -0.693], [3.921, 0.0, -0.693], [3.921, 3.921, -0.693], [0.0, 1.96, 0.693], [0.0, 5.881, 0.693], [3.921, 1.96, 0.693], [3.921, 5.881, 0.693], [1.96, 5.881, 2.079], [1.96, 1.96, 2.079], [5.881, 5.881, 2.079], [5.881, 1.96, 2.079], [1.96, 0.0, 3.465], [1.96, 3.921, 3.465], [5.881, 0.0, 3.465], [5.881, 3.921, 3.465], [3.921, 3.921, 4.852], [3.921, 0.0, 4.852], [7.841, 3.921, 4.852], [7.841, 0.0, 4.852], [3.889, 5.872, 6.234], [3.992, 1.963, 6.309], [7.752, 5.899, 6.167], [7.91, 1.937, 6.266], [1.848, 5.952, 7.505], [5.851, 5.904, 7.604], [6.004, 1.922, 7.727], [2.013, 2.152, 7.708], [5.974, 3.978, 9.028], [2.007, 7.703, 9.127], [1.397, 4.367, 9.199], [4.026, 1.416, 9.337], [5.83, 7.357, 9.486], [1.362, 2.096, 9.828], [6.686, 1.669, 9.936], [7.607, 3.841, 10.791], [4.91, 5.185, 10.882], [1.473, 6.256, 10.989], [0.386, 0.458, 11.056], [2.672, 4.014, 11.044], [3.746, 7.272, 11.087], [5.154, 2.828, 11.203], [6.984, 5.89, 11.476], [2.941, 1.811, 11.516], [6.9, 1.803, 12.865], [4.559, 0.944, 12.875], [2.183, 0.155, 12.829], [1.362, 2.601, 12.831], [6.136, 4.168, 12.891], [3.037, 5.625, 12.949], [0.688, 4.886, 12.915], [5.324, 6.54, 12.912], [7.742, 7.297, 12.994], [3.859, 3.34, 13.005], [2.994, 1.753, 14.73], [6.93, 5.692, 14.741], [1.463, 6.49, 14.719], [5.385, 2.565, 14.724], [2.203, 4.117, 14.723], [6.145, 0.229, 14.686], [4.593, 4.905, 14.747], [0.667, 1.006, 14.713], [3.808, 7.256, 14.723], [7.714, 3.339, 14.682], [3.01, 5.689, 16.532], [6.938, 1.771, 16.529], [1.443, 2.569, 16.525], [5.37, 6.493, 16.536], [2.213, 0.202, 16.534], [6.151, 4.121, 16.54], [4.573, 0.978, 16.524], [0.66, 4.896, 16.53], [3.81, 3.329, 16.524], [7.731, 7.264, 16.521], [3.012, 1.78, 18.342], [6.936, 5.698, 18.331], [1.437, 6.474, 18.352], [5.37, 2.557, 18.337], [2.212, 4.12, 18.346], [6.145, 0.214, 18.333], [4.57, 4.888, 18.336], [0.67, 0.984, 18.34], [3.794, 7.254, 18.346], [7.74, 3.338, 18.348], [3.008, 5.677, 20.145], [6.974, 1.772, 20.123], [1.459, 2.577, 20.2], [5.347, 6.486, 20.113], [2.204, 0.201, 20.134], [6.126, 4.106, 20.12], [4.598, 0.99, 20.121], [0.672, 4.887, 20.172], [3.789, 3.35, 20.154], [7.729, 7.276, 20.157]]}}, {"contact_face": "(110)", "contact_strains_percent": [-2.2, -4.6], "area_angstrom2": 92.2, "formula": "Ge55Mo21Ni114Si61", "electron_barrier_eV": 0.73, "hole_barrier_eV": 0.3, "interface_energy_J_per_m2": -0.37, "k_mesh": [4, 2, 1], "largest_force_eV_per_angstrom": 0.064, "relaxation_settled": true, "thickest_mixed_layer_angstrom": 3.9, "contact_atoms": 135, "contact_atoms_over_3.6_angstrom_from_the_semiconductors": 74, "structure_from_the_learned_potential": {"lattice_angstrom": [[-7.841, 0.0, 0.0], [-3.921, -11.762, 0.0], [-0.316, 3.204, 41.345]], "species": ["Ni", "Ni", "Ni", "Ni", "Ni", "Ni", "Ni", "Ni", "Ni", "Ni", "Ni", "Ni", "Ni", "Ni", "Ni", "Ni", "Ni", "Ni", "Ni", "Ni", "Ni", "Ni", "Ni", "Ni", "Ni", "Si", "Si", "Si", "Si", "Si", "Si", "Ge", "Ni", "Ni", "Ni", "Ni", "Ge", "Ge", "Ge", "Ge", "Ge", "Ge", "Si", "Si", "Si", "Si", "Si", "Si", "Ge", "Ge", "Ge", "Ge", "Ge", "Ge", "Si", "Si", "Si", "Si", "Si", "Si", "Ge", "Ge", "Ge", "Ge", "Ge", "Ge", "Si", "Si", "Si", "Si", "Si", "Si", "Ge", "Ge", "Ge", "Ge", "Ge", "Ge", "Si", "Si", "Si", "Si", "Si", "Si", "Ge", "Ge", "Ge", "Ge", "Ge", "Ge", "Si", "Si", "Si", "Si", "Si", "Si", "Ge", "Ge", "Ge", "Ge", "Ge", "Ge", "Si", "Si", "Si", "Si", "Si", "Si", "Ge", "Ge", "Ge", "Ge", "Ge", "Ge", "Si", "Si", "Si", "Si", "Si", "Si", "Ge", "Ge", "Ge", "Ge", "Ge", "Ge", "Si", "Si", "Si", "Si", "Si", "Ni", "Ge", "Ni", "Ni", "Ge", "Ge", "Si", "Ge", "Si", "Ge", "Ni", "Ni", "Si", "Si", "Si", "Si", "Ni", "Ni", "Ni", "Ni", "Ni", "Ge", "Ni", "Ni", "Ni", "Ni", "Ni", "Si", "Si", "Ni", "Ni", "Ni", "Ni", "Ni", "Ni", "Ni", "Ni", "Ni", "Ni", "Ni", "Ni", "Ni", "Ni", "Mo", "Mo", "Mo", "Mo", "Mo", "Mo", "Mo", "Ni", "Ni", "Ni", "Ni", "Ni", "Ni", "Ni", "Ni", "Ni", "Ni", "Ni", "Ni", "Ni", "Ni", "Ni", "Ni", "Ni", "Ni", "Ni", "Ni", "Ni", "Ni", "Ni", "Ni", "Ni", "Ni", "Ni", "Ni", "Mo", "Mo", "Mo", "Mo", "Mo", "Mo", "Mo", "Ni", "Ni", "Ni", "Ni", "Ni", "Ni", "Ni", "Ni", "Ni", "Ni", "Ni", "Ni", "Ni", "Ni", "Ni", "Ni", "Ni", "Ni", "Ni", "Ni", "Ni", "Ni", "Ni", "Ni", "Ni", "Ni", "Ni", "Ni", "Mo", "Mo", "Mo", "Mo", "Mo", "Mo", "Mo"], "cartesian_positions_angstrom": [[-0.725, -0.727, -15.315], [-8.567, -7.442, -15.291], [-8.56, -10.804, -15.282], [-4.64, -2.416, -15.282], [-4.638, -9.128, -15.265], [-4.642, -5.765, -15.263], [-8.569, -4.095, -15.263], [-7.045, -2.401, -14.5], [-3.088, -0.731, -14.474], [-7.033, -5.777, -14.472], [-3.09, -4.083, -14.461], [-7.03, -9.12, -14.47], [-10.947, -10.826, -14.467], [-3.088, -7.435, -14.454], [-5.41, -0.728, -13.676], [-5.379, -10.858, -13.633], [-5.389, -7.464, -13.629], [-5.405, -4.075, -13.629], [-9.283, -9.097, -13.616], [-1.392, -2.366, -13.549], [-9.243, -5.794, -13.529], [-3.817, -2.361, -12.635], [-3.824, -9.163, -12.618], [-3.802, -5.796, -12.58], [-7.74, -10.813, -12.531], [-6.231, -2.412, -12.433], [-6.116, -9.149, -12.403], [-10.018, -10.798, -12.372], [-2.315, -4.071, -12.36], [-10.149, -7.483, -12.301], [-2.291, -0.704, -12.3], [-6.155, -5.784, -12.3], [-7.848, -4.053, -12.147], [-7.826, -7.578, -12.137], [-7.806, -0.567, -12.142], [-5.317, -0.862, -11.127], [-7.892, -9.559, -10.532], [-3.972, -10.162, -10.531], [-7.919, -2.277, -10.466], [-7.931, -5.829, -10.435], [-3.945, -5.285, -10.298], [-3.857, -2.666, -10.298], [-9.856, -9.794, -9.113], [-5.925, -9.838, -9.11], [-5.919, -1.934, -9.088], [-5.935, -5.817, -9.009], [-1.966, -2.054, -8.983], [-2.009, -5.83, -8.973], [-5.851, -7.852, -7.694], [-9.792, -11.737, -7.673], [-1.988, -0.017, -7.678], [-9.832, -7.852, -7.67], [-5.883, -3.878, -7.608], [-1.901, -3.934, -7.529], [-7.838, -7.847, -6.286], [-7.799, -3.914, -6.19], [-3.926, -7.843, -6.251], [-3.913, -3.917, -6.23], [-3.93, -0.004, -6.256], [-0.006, 0.004, -6.274], [-7.841, -5.881, -4.852], [-7.841, -1.96, -4.852], [-3.921, -5.881, -4.852], [-3.921, -1.96, -4.852], [-7.841, -9.802, -4.852], [-3.921, -9.802, -4.852], [-5.881, -9.802, -3.465], [-5.881, -5.881, -3.465], [-9.802, -9.802, -3.465], [-1.96, -5.881, -3.465], [-1.96, -1.96, -3.465], [-5.881, -1.96, -3.465], [-5.881, -7.841, -2.079], [-5.881, -3.921, -2.079], [-9.802, -7.841, -2.079], [-1.96, -3.921, -2.079], [-5.881, -11.762, -2.079], [-9.802, -11.762, -2.079], [-3.921, -11.762, -0.693], [-3.921, -7.841, -0.693], [-7.841, -11.762, -0.693], [-7.841, -7.841, -0.693], [-7.841, -3.921, -0.693], [-3.921, -3.921, -0.693], [-3.921, -9.802, 0.693], [-3.921, -5.881, 0.693], [-7.841, -9.802, 0.693], [-7.841, -5.881, 0.693], [-7.841, -1.96, 0.693], [-3.921, -1.96, 0.693], [-5.881, -1.96, 2.079], [-9.802, -9.802, 2.079], [-1.96, -1.96, 2.079], [-5.881, -9.802, 2.079], [-5.881, -5.881, 2.079], [-1.96, -5.881, 2.079], [-9.802, -11.762, 3.465], [-9.802, -7.841, 3.465], [-5.881, -11.762, 3.465], [-5.881, -7.841, 3.465], [-5.881, -3.921, 3.465], [-1.96, -3.921, 3.465], [-3.921, -3.921, 4.852], [-7.841, -11.762, 4.852], [-7.841, -3.921, 4.852], [-3.921, -11.762, 4.852], [-3.921, -7.841, 4.852], [-7.841, -7.841, 4.852], [-3.893, -1.943, 6.229], [-7.867, -9.797, 6.236], [-7.779, -1.974, 6.262], [-3.94, -9.804, 6.255], [-3.951, -5.898, 6.248], [-7.858, -5.876, 6.237], [-1.926, -1.999, 7.602], [-9.821, -5.887, 7.622], [-5.923, -9.78, 7.634], [-5.923, -5.876, 7.655], [-9.816, -9.801, 7.66], [-5.803, -1.969, 7.69], [-1.903, -0.019, 8.943], [-2.087, -3.938, 9.016], [-9.896, -7.845, 9.023], [-5.551, -3.948, 9.062], [-6.072, -7.835, 9.06], [-9.714, -11.745, 9.071], [-7.8, -3.598, 10.092], [-4.062, -7.704, 10.366], [-3.919, -11.384, 10.445], [-3.739, -0.047, 10.533], [-8.065, -7.928, 10.57], [-3.698, -4.209, 10.676], [-8.047, -5.674, 11.311], [-6.037, -4.295, 11.411], [-6.013, -0.614, 11.438], [-0.578, -1.709, 11.51], [-4.205, -2.235, 11.619], [-4.458, -9.484, 11.844], [-6.902, -9.986, 11.897], [-4.304, -5.956, 11.953], [-2.189, -4.377, 12.644], [-2.552, -0.826, 12.659], [-8.628, -8.702, 12.8], [-9.561, -10.794, 13.047], [-6.543, -2.538, 13.051], [-2.681, -7.567, 13.04], [-6.391, -5.839, 13.128], [-4.72, -3.989, 13.438], [-4.997, -7.61, 13.494], [-8.667, -6.148, 13.532], [-4.836, -1.064, 13.585], [-0.982, -2.53, 13.615], [-5.103, -11.017, 13.831], [-3.369, -9.492, 13.97], [-7.435, -10.698, 14.196], [-3.34, -5.879, 14.303], [-7.214, -0.737, 14.334], [-7.262, -4.238, 14.427], [-7.265, -7.798, 14.495], [-3.274, -2.491, 14.506], [-9.607, -7.758, 15.135], [-1.758, -4.244, 15.172], [-1.796, -0.913, 15.261], [-5.678, -9.218, 15.272], [-5.652, -5.939, 15.268], [-5.704, -2.557, 15.274], [-9.587, -10.879, 15.313], [-8.037, -6.014, 16.007], [-4.118, -0.859, 16.034], [-4.095, -4.204, 16.01], [-4.084, -7.624, 16.006], [-8.047, -2.549, 16.06], [-4.111, -10.935, 16.095], [-8.011, -9.257, 16.151], [-2.537, -5.953, 16.842], [-6.474, -4.253, 16.903], [-2.523, -2.579, 17.018], [-10.392, -9.267, 16.939], [-6.423, -7.586, 17.036], [-6.468, -0.873, 16.91], [-6.478, -10.958, 16.92], [-8.803, -4.286, 17.72], [-4.894, -2.568, 17.74], [-0.966, -0.862, 17.756], [-8.81, -7.588, 17.768], [-4.859, -5.897, 17.744], [-8.811, -10.965, 17.774], [-4.884, -9.292, 17.771], [-3.332, -4.259, 18.585], [-7.274, -2.571, 18.573], [-3.348, -0.876, 18.599], [-3.348, -7.589, 18.588], [-7.255, -5.915, 18.614], [-11.177, -10.963, 18.608], [-7.263, -9.287, 18.626], [-9.612, -5.924, 19.381], [-5.686, -4.237, 19.385], [-1.763, -2.568, 19.399], [-9.61, -9.274, 19.394], [-5.679, -7.597, 19.418], [-5.694, -0.895, 19.383], [-5.692, -10.966, 19.394], [-4.144, -5.915, 20.229], [-8.066, -4.244, 20.222], [-4.141, -2.568, 20.218], [-4.143, -9.285, 20.226], [-8.063, -7.597, 20.235], [-8.065, -0.885, 20.22], [-8.072, -10.969, 20.235], [-10.418, -7.6, 21.065], [-6.493, -5.915, 21.081], [-2.574, -4.244, 21.072], [-10.416, -10.968, 21.07], [-6.496, -9.287, 21.083], [-6.497, -2.566, 21.06], [-2.576, -0.886, 21.074], [-8.847, -5.921, 21.914], [-4.924, -4.237, 21.918], [-1.006, -2.564, 21.915], [-8.848, -9.283, 21.917], [-4.926, -7.601, 21.92], [-4.926, -0.891, 21.913], [-4.926, -10.969, 21.915], [-3.382, -5.92, 22.748], [-7.305, -4.239, 22.746], [-3.38, -2.564, 22.753], [-3.384, -9.285, 22.739], [-7.302, -7.601, 22.749], [-7.303, -0.888, 22.742], [-7.304, -10.969, 22.752], [-9.65, -7.601, 23.542], [-5.728, -5.917, 23.549], [-1.812, -4.243, 23.547], [-9.649, -10.971, 23.543], [-5.73, -9.286, 23.545], [-5.729, -2.564, 23.546], [-1.811, -0.886, 23.546], [-4.186, -7.597, 24.372], [-8.11, -5.92, 24.372], [-4.184, -4.241, 24.382], [-4.186, -10.974, 24.366], [-8.104, -9.288, 24.375], [-8.11, -2.563, 24.372], [-4.185, -0.888, 24.379], [-10.452, -9.285, 25.204], [-6.536, -7.598, 25.218], [-2.615, -5.926, 25.227], [-6.54, -0.892, 25.219], [-6.527, -10.97, 25.231], [-6.535, -4.241, 25.222], [-2.61, -2.564, 25.238]]}, "structure_relaxed_in_r2scan": {"lattice_angstrom": [[-7.841, 0.0, 0.0], [-3.921, -11.762, 0.0], [-0.354, 3.201, 41.388]], "species": ["Ni", "Ni", "Ni", "Ni", "Ni", "Ni", "Ni", "Ni", "Ni", "Ni", "Ni", "Ni", "Ni", "Ni", "Ni", "Ni", "Ni", "Ni", "Ni", "Ni", "Ni", "Ni", "Ni", "Ni", "Ni", "Si", "Si", "Si", "Si", "Si", "Si", "Ge", "Ni", "Ni", "Ni", "Ni", "Ge", "Ge", "Ge", "Ge", "Ge", "Ge", "Si", "Si", "Si", "Si", "Si", "Si", "Ge", "Ge", "Ge", "Ge", "Ge", "Ge", "Si", "Si", "Si", "Si", "Si", "Si", "Ge", "Ge", "Ge", "Ge", "Ge", "Ge", "Si", "Si", "Si", "Si", "Si", "Si", "Ge", "Ge", "Ge", "Ge", "Ge", "Ge", "Si", "Si", "Si", "Si", "Si", "Si", "Ge", "Ge", "Ge", "Ge", "Ge", "Ge", "Si", "Si", "Si", "Si", "Si", "Si", "Ge", "Ge", "Ge", "Ge", "Ge", "Ge", "Si", "Si", "Si", "Si", "Si", "Si", "Ge", "Ge", "Ge", "Ge", "Ge", "Ge", "Si", "Si", "Si", "Si", "Si", "Si", "Ge", "Ge", "Ge", "Ge", "Ge", "Ge", "Si", "Si", "Si", "Si", "Si", "Ni", "Ge", "Ni", "Ni", "Ge", "Ge", "Si", "Ge", "Si", "Ge", "Ni", "Ni", "Si", "Si", "Si", "Si", "Ni", "Ni", "Ni", "Ni", "Ni", "Ge", "Ni", "Ni", "Ni", "Ni", "Ni", "Si", "Si", "Ni", "Ni", "Ni", "Ni", "Ni", "Ni", "Ni", "Ni", "Ni", "Ni", "Ni", "Ni", "Ni", "Ni", "Mo", "Mo", "Mo", "Mo", "Mo", "Mo", "Mo", "Ni", "Ni", "Ni", "Ni", "Ni", "Ni", "Ni", "Ni", "Ni", "Ni", "Ni", "Ni", "Ni", "Ni", "Ni", "Ni", "Ni", "Ni", "Ni", "Ni", "Ni", "Ni", "Ni", "Ni", "Ni", "Ni", "Ni", "Ni", "Mo", "Mo", "Mo", "Mo", "Mo", "Mo", "Mo", "Ni", "Ni", "Ni", "Ni", "Ni", "Ni", "Ni", "Ni", "Ni", "Ni", "Ni", "Ni", "Ni", "Ni", "Ni", "Ni", "Ni", "Ni", "Ni", "Ni", "Ni", "Ni", "Ni", "Ni", "Ni", "Ni", "Ni", "Ni", "Mo", "Mo", "Mo", "Mo", "Mo", "Mo", "Mo"], "cartesian_positions_angstrom": [[-0.728, -0.714, -15.321], [-8.572, -7.443, -15.304], [-8.564, -10.803, -15.288], [-4.638, -2.419, -15.293], [-4.643, -9.123, -15.276], [-4.642, -5.754, -15.272], [-8.573, -4.092, -15.277], [-7.054, -2.397, -14.524], [-3.094, -0.734, -14.491], [-7.043, -5.776, -14.502], [-3.086, -4.084, -14.478], [-7.043, -9.122, -14.485], [-10.961, -10.813, -14.476], [-3.091, -7.431, -14.479], [-5.435, -0.727, -13.693], [-5.406, -10.847, -13.636], [-5.409, -7.464, -13.653], [-5.442, -4.069, -13.651], [-9.304, -9.097, -13.614], [-1.392, -2.356, -13.551], [-9.247, -5.8, -13.533], [-3.812, -2.38, -12.651], [-3.839, -9.161, -12.604], [-3.808, -5.772, -12.586], [-7.743, -10.812, -12.514], [-6.248, -2.409, -12.449], [-6.137, -9.132, -12.417], [-10.024, -10.81, -12.389], [-2.3, -4.07, -12.386], [-10.177, -7.477, -12.318], [-2.312, -0.703, -12.314], [-6.174, -5.79, -12.329], [-7.858, -4.05, -12.11], [-7.854, -7.564, -12.098], [-7.833, -0.551, -12.115], [-5.303, -0.879, -11.163], [-7.878, -9.53, -10.527], [-3.965, -10.173, -10.53], [-7.886, -2.264, -10.444], [-7.901, -5.818, -10.403], [-3.948, -5.267, -10.292], [-3.864, -2.687, -10.3], [-9.853, -9.785, -9.102], [-5.929, -9.852, -9.095], [-5.907, -1.941, -9.061], [-5.922, -5.828, -8.982], [-1.973, -2.051, -8.986], [-2.011, -5.834, -8.976], [-5.844, -7.864, -7.684], [-9.787, -11.736, -7.667], [-1.987, -0.026, -7.666], [-9.835, -7.849, -7.662], [-5.872, -3.881, -7.591], [-1.9, -3.935, -7.534], [-7.836, -7.85, -6.283], [-7.8, -3.914, -6.186], [-3.926, -7.842, -6.238], [-3.904, -3.919, -6.218], [-3.926, -0.007, -6.244], [-0.006, 0.006, -6.269], [-7.841, -5.881, -4.852], [-7.841, -1.96, -4.852], [-3.921, -5.881, -4.852], [-3.921, -1.96, -4.852], [-7.841, -9.802, -4.852], [-3.921, -9.802, -4.852], [-5.881, -9.802, -3.465], [-5.881, -5.881, -3.465], [-9.802, -9.802, -3.465], [-1.96, -5.881, -3.465], [-1.96, -1.96, -3.465], [-5.881, -1.96, -3.465], [-5.881, -7.841, -2.079], [-5.881, -3.921, -2.079], [-9.802, -7.841, -2.079], [-1.96, -3.921, -2.079], [-5.881, -11.762, -2.079], [-9.802, -11.762, -2.079], [-3.921, -11.762, -0.693], [-3.921, -7.841, -0.693], [-7.841, -11.762, -0.693], [-7.841, -7.841, -0.693], [-7.841, -3.921, -0.693], [-3.921, -3.921, -0.693], [-3.921, -9.802, 0.693], [-3.921, -5.881, 0.693], [-7.841, -9.802, 0.693], [-7.841, -5.881, 0.693], [-7.841, -1.96, 0.693], [-3.921, -1.96, 0.693], [-5.881, -1.96, 2.079], [-9.802, -9.802, 2.079], [-1.96, -1.96, 2.079], [-5.881, -9.802, 2.079], [-5.881, -5.881, 2.079], [-1.96, -5.881, 2.079], [-9.802, -11.762, 3.465], [-9.802, -7.841, 3.465], [-5.881, -11.762, 3.465], [-5.881, -7.841, 3.465], [-5.881, -3.921, 3.465], [-1.96, -3.921, 3.465], [-3.921, -3.921, 4.852], [-7.841, -11.762, 4.852], [-7.841, -3.921, 4.852], [-3.921, -11.762, 4.852], [-3.921, -7.841, 4.852], [-7.841, -7.841, 4.852], [-3.897, -1.941, 6.22], [-7.855, -9.794, 6.232], [-7.79, -1.978, 6.251], [-3.932, -9.806, 6.248], [-3.949, -5.898, 6.25], [-7.851, -5.872, 6.233], [-1.935, -1.99, 7.59], [-9.812, -5.889, 7.61], [-5.908, -9.774, 7.623], [-5.918, -5.877, 7.655], [-9.804, -9.795, 7.64], [-5.811, -1.99, 7.661], [-1.9, -0.009, 8.941], [-2.087, -3.932, 8.994], [-9.858, -7.843, 9.01], [-5.558, -3.938, 9.054], [-6.044, -7.84, 9.064], [-9.741, -11.757, 9.024], [-7.818, -3.587, 10.089], [-4.008, -7.69, 10.359], [-3.899, -11.378, 10.436], [-3.695, -0.027, 10.559], [-8.025, -7.909, 10.562], [-3.709, -4.224, 10.634], [-8.063, -5.661, 11.298], [-6.04, -4.294, 11.403], [-5.875, -0.521, 11.343], [-0.559, -1.688, 11.497], [-4.238, -2.267, 11.616], [-4.44, -9.472, 11.853], [-6.867, -9.957, 11.905], [-4.307, -5.934, 11.972], [-2.165, -4.375, 12.621], [-2.568, -0.813, 12.626], [-8.608, -8.687, 12.792], [-9.555, -10.776, 13.035], [-6.555, -2.531, 13.061], [-2.674, -7.582, 13.046], [-6.403, -5.83, 13.129], [-4.709, -3.954, 13.418], [-5.01, -7.604, 13.464], [-8.655, -6.155, 13.536], [-4.858, -1.061, 13.576], [-0.99, -2.522, 13.6], [-5.09, -11.042, 13.818], [-3.375, -9.49, 14.007], [-7.418, -10.692, 14.195], [-3.345, -5.872, 14.258], [-7.217, -0.753, 14.39], [-7.248, -4.236, 14.434], [-7.258, -7.823, 14.48], [-3.272, -2.484, 14.502], [-9.61, -7.742, 15.138], [-1.756, -4.241, 15.163], [-1.79, -0.923, 15.273], [-5.671, -9.218, 15.281], [-5.645, -5.942, 15.261], [-5.696, -2.556, 15.275], [-9.57, -10.886, 15.301], [-8.025, -6.028, 16.0], [-4.102, -0.871, 16.035], [-4.084, -4.205, 16.002], [-4.071, -7.63, 15.993], [-8.034, -2.547, 16.07], [-4.112, -10.929, 16.1], [-8.008, -9.245, 16.147], [-2.537, -5.953, 16.844], [-6.471, -4.259, 16.91], [-2.507, -2.585, 17.028], [-10.39, -9.265, 16.947], [-6.416, -7.591, 17.039], [-6.458, -0.875, 16.922], [-6.479, -10.955, 16.926], [-8.801, -4.3, 17.709], [-4.891, -2.569, 17.725], [-0.966, -0.857, 17.75], [-8.808, -7.582, 17.764], [-4.855, -5.899, 17.72], [-8.811, -10.96, 17.754], [-4.882, -9.295, 17.771], [-3.331, -4.263, 18.576], [-7.27, -2.572, 18.568], [-3.346, -0.88, 18.592], [-3.347, -7.588, 18.585], [-7.251, -5.914, 18.607], [-11.177, -10.966, 18.604], [-7.26, -9.286, 18.623], [-9.608, -5.923, 19.4], [-5.68, -4.238, 19.396], [-1.757, -2.571, 19.404], [-9.611, -9.273, 19.4], [-5.673, -7.594, 19.424], [-5.688, -0.894, 19.398], [-5.689, -10.968, 19.408], [-4.144, -5.915, 20.247], [-8.063, -4.245, 20.235], [-4.139, -2.571, 20.231], [-4.144, -9.286, 20.242], [-8.061, -7.6, 20.247], [-8.065, -0.887, 20.238], [-8.072, -10.967, 20.246], [-10.426, -7.599, 21.079], [-6.502, -5.915, 21.093], [-2.58, -4.245, 21.085], [-10.422, -10.967, 21.081], [-6.501, -9.288, 21.096], [-6.502, -2.564, 21.071], [-2.582, -0.886, 21.086], [-8.86, -5.923, 21.92], [-4.938, -4.237, 21.924], [-1.018, -2.567, 21.922], [-8.863, -9.283, 21.921], [-4.94, -7.599, 21.925], [-4.94, -0.89, 21.919], [-4.938, -10.968, 21.923], [-3.4, -5.923, 22.76], [-7.32, -4.242, 22.76], [-3.399, -2.564, 22.764], [-3.401, -9.284, 22.752], [-7.32, -7.603, 22.763], [-7.32, -0.89, 22.755], [-7.324, -10.969, 22.762], [-9.667, -7.602, 23.572], [-5.746, -5.916, 23.577], [-1.831, -4.244, 23.571], [-9.667, -10.968, 23.571], [-5.748, -9.284, 23.572], [-5.745, -2.564, 23.573], [-1.827, -0.884, 23.572], [-4.203, -7.597, 24.406], [-8.128, -5.921, 24.405], [-4.202, -4.24, 24.412], [-4.205, -10.972, 24.402], [-8.123, -9.288, 24.405], [-8.129, -2.565, 24.408], [-4.203, -0.887, 24.408], [-10.478, -9.284, 25.227], [-6.563, -7.6, 25.238], [-2.64, -5.927, 25.248], [-6.565, -0.892, 25.233], [-6.552, -10.969, 25.25], [-6.557, -4.243, 25.244], [-2.634, -2.564, 25.248]]}}], "notes_on_the_results": {"notes": ["in all of its cells the two crystals have mixed, so the interface isn't abrupt: the barrier there is that of the mixed layer found, and not of the contact's own crystal and face, and the interface energy includes the heat of that reaction, as far as this thin cell and short search let it go", "the search could add or remove atoms at the chemical potentials given, as if from a reservoir, and the interface energy includes what that gained; had the two crystals been their only source, with pure elements left over, the same cells would give −0.25 J/m², or less if those elements reacted in turn"]}, "run_times": ["structure search with the learned potential PET-MAD, 8 runs (141 to 251 atoms): 606 to 1,436 s each on 16 vCPUs (AMD EPYC, Intel Xeon).", "r²SCAN relaxation in our DFT code, 2 runs (141 to 149 atoms): 179 to 535 s each on 16 vCPUs (Intel Xeon).", "r²SCAN single point in our DFT code (149 atoms): 1,123 s on 16 vCPUs (Intel Xeon).", "r²SCAN single point in our DFT code (141 atoms): 469 s on 16 vCPUs (Intel Xeon).", "r²SCAN relaxation in our DFT code (251 atoms): 384 s on 60 vCPUs (Intel Xeon).", "r²SCAN single point in our DFT code (251 atoms): 361 s on 60 vCPUs (AMD EPYC)."]}